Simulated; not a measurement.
{"fragment": "MoCl4", "formula": "MoCl4", "covered_by": "C2H5*, 4 in the cell, or 3.6 a nm²", "face": "Mo(110)", "about": "Part of a network of reactions for the thermal atomic layer deposition of Mo on itself. The slab was cut from the crystal at rev-vdW-DF2's lattice (a = 3.149 Å), and is 6.7 Å thick, with its lowest 50% of atoms held. In rev-vdW-DF2's tests of this slab with Cl, CO and an adatom, a finer k-mesh than the energies' moved an energy of adsorption by up to 0.03 eV (1.5%), a wider cell (where the site was the same) by 0.02 eV (0.8%), and more held layers by 0.02 eV (0.9%), where the percentages are of those energies' mean size. ", "method": "Plane-wave PAW DFT in our DFT code. rev-vdW-DF2 made the structures and vibrations, from starts that learned potentials proposed, and r²SCAN+rVV10, optB88-vdW and RPBE are single points on those structures. optB88-vdW is close kin to rev-vdW-DF2, so their agreement shows little. RPBE has no dispersion, so it binds large fragments too weakly, to the slab and to each other. A star marks what is adsorbed. Energies are electronic, with no zero-point energy unless they say so. PET-MAD ran with D3 dispersion. The slab is Mo64, with its lowest 32 atoms held, in a cell of 1.12 nm² by 25 Å, with a dipole correction. Its k-mesh is 2×2 shifted for structures and 3×3 for energies, which are extrapolated from a Gaussian smearing of 0.2 eV. Each energy had a search for lower electronic states. rev-vdW-DF2's also tested for a magnet, and the other methods have spin only where it found one. In a bond or a structure the slab's atoms are marked (s) and the layer's (l), and z is from the slab's highest atom under the layer alone. Atoms count as bonded within 1.22 times the sum of their covalent radii plus 0.1 Å, and hollows of different stacking aren't told apart. Wavenumbers are with the slab held still, so by the reduced mass the stretch of a bond to one of its atoms is too low, by up to about half where that atom is much the lighter. The layer is held still too, so the stretch of a heavy atom's bond to one of its light atoms can be several times too low. The layer's copies are spectators, and whatever the equation names is added to them. Every structure has that same count, which stay whole on the slab but are arranged anew, and its energy is taken against the layer alone, as its own search arranged it, which needn't be the lowest way. What is added can squeeze the spectators into the rest of a small cell, which can cost more than on a wide face at this coverage. Only a metal atom that is added, bare or in a complex, may bond to spectators, and not if one of its ligands is their like. Any other bond to one counts as another species, and so as another step. Whether such a layer would form, or last at a process's temperature, isn't tested here.", "the_layer_alone_in_rev-vdW-DF2": {"copies_by_their_bonds": {"C to 1 Mo; C to 3 Mo; H to 1 Mo (×3)": 4}}, "known_errors": ["Against 9 binding energies of H, O and small molecules on Ru, Rh and Ir, derived from measurements, the mean absolute error was 0.33 eV (29% of the mean size) in rev-vdW-DF2, 0.49 (43%) in r²SCAN+rVV10, 0.33 (29%) in optB88-vdW and 0.29 (25%) in RPBE. In rev-vdW-DF2, all of them were too strong. RPBE's error is mostly that of NH₃ and two alkanes, which it binds too weakly or not at all. In rev-vdW-DF2, 7 differences between them of over 0.2 eV (0.61 on average) were 25% off, and 100% had the right sign. So rev-vdW-DF2 missed our pass mark (0.2 eV and 25%, with differences under 50% off and 85% right in sign). Trends between faces are barely tested. No measured case had a halogen, a precursor or a large ligand, or was on Mo or a compound.", "In all 26 whole reactions that were checked against tabulated enthalpies (of metal halides, carbonyls and RuO₄), all four methods put the way from the gaseous precursor to the film too far uphill, by a mean 1.6 to 1.9 eV a molecule (47% to 57% of the mean size). Their spread doesn't show this error, and how it's shared among the steps is unknown.", "That check is of clean faces. Among spectators only two values were checked, water's binding among O on Ru and CO's barrier to burning among O on Rh (with 0.44 of a layer, against the measured 0.5), and the mean absolute error was 0.18 eV (20% of the mean size) in rev-vdW-DF2, 0.33 (37%) in r²SCAN+rVV10, 0.18 (21%) in optB88-vdW and 0.27 (30%) in RPBE. These are too few for a pass.", "A lower arrangement may exist. A fragment that is no step's reactant has seldom had such a start.", "Of 161 random states and tops on covered faces, a search twice as long from another seed found one lower by over 0.1 eV for 29 (18%), by 1.12 eV at most, and only a higher one for 25. It found one for 1 of the 2 that had none.", "In 14 random cases with no spin in the narrower cells, VASP's r²SCAN+rVV10 gave the saddles' heights over their two ends within 0.008 eV of this program's on average (1.0% of their mean size), and 0.04 eV at worst."], "search": "The learned potential PET-MAD relaxed 56 starts, and then 32 changes to the lowest. The starts brought the free molecule down onto the layer or into a hole in it, or took its poses from the clean face, so a lower form may lie behind a barrier. Some were set aside, as it broke up (7 starts). Another learned potential relaxed the lowest again. DFT relaxed 5 of the proposed structures.", "reaction": "MoCl4(g) → MoCl4*", "its_energy_eV": {"covered": {"rev-vdW-DF2": -4.71, "r²SCAN+rVV10": -4.91, "optB88-vdW": -4.68, "RPBE": -1.75, "range": "3.16 eV, 79% of their mean size (0.23 eV without RPBE)", "signs": "agree"}, "clean": {"rev-vdW-DF2": -5.74, "r²SCAN+rVV10": -5.91, "optB88-vdW": -5.64, "RPBE": -3.59}}, "rise_from_the_clean_face_eV": {"rev-vdW-DF2": 1.03, "r²SCAN+rVV10": 1.0, "optB88-vdW": 0.96, "RPBE": 1.84, "range": "0.88 eV, 73% of their mean size (0.07 eV without RPBE)", "signs": "agree"}, "entrance": "PET-MAD pressed the molecule through the layer onto the slab and lifted it off in several ways, and DFT relaxed only the highest point of the lowest one or two, with the height of its centre held and springs that keep its bonds from stretching far, which can raise it. A point whose layer then moved by over 0.8 Å is passed over, so the easiest way in may be lower. It lay 5.2 Å from the slab, and at -0.36 eV against the free molecule in rev-vdW-DF2. So no clear barrier over the gas was seen, but the potential may hide one further in. The layer moved by up to 0.3 Å in that relaxation, so a point further in may lie higher.", "in_rev-vdW-DF2": {"bonded": "Mo to 4 Mo; Cl to 1 Mo (×3); Cl to 2 Mo", "bonded_on_the_clean_face": "Mo to 4 Mo; Cl to 1 Mo (×2); Cl to 3 Mo (×2)", "bonds_to_the_slab_Å": {"Mo1–Mo(s)": [2.43, 2.56, 3.27, 3.29], "Cl2–Mo(s)": [2.57], "Cl3–Mo(s)": [2.58], "Cl4–Mo(s)": [2.62, 2.64], "Cl5–Mo(s)": [2.56]}, "own_bonds_Å": {"Mo1–Cl2": 2.42, "Mo1–Cl3": 2.41, "Mo1–Cl4": 2.54, "Mo1–Cl5": 2.45}, "bader_charge_e": -1.62, "bader_charges_e": {"Mo1": 0.82, "Cl2": -0.61, "Cl3": -0.59, "Cl4": -0.62, "Cl5": -0.62}, "work_function_eV": {"the_layer_alone": 3.19, "with_it": 3.69}, "wavenumbers_cm-1": "72 96 100 122 140 153 163 167 175 185 210 243 264 306 318", "to_the_nearest_spectators_Å": ["Cl3–H(l) 2.41", "Cl2–H(l) 2.48", "Cl3–H(l) 2.57"], "structure_Å": "Mo1 0.00 0.00 2.02; Cl2 -2.08 -1.11 2.57; Cl3 -1.15 2.07 2.47; Cl4 0.91 -2.37 2.18; Cl5 1.99 1.31 2.60; Mo(s) 2.11 1.53 0.05; Mo(s) -2.38 -1.06 0.02; Mo(s) 0.37 -1.16 -0.08; Mo(s) -0.59 1.48 0.02; Mo(s) 1.22 -3.66 -0.09; H(l) -0.89 4.39 1.87; H(l) -4.48 -1.40 2.00; H(l) -3.64 1.63 2.07"}, "doubts": ["Some of these results are doubtful; see the notes after them."], "notes_on_the_results": {"doubts": ["On PET-MAD 7 of 56 starts of MoCl4* broke up, so it may split where it reaches the slab, as most of those starts put it in a ready hole in the layer. Its state is only the lowest that stayed whole.", "In rev-vdW-DF2 4 of 5 starts of MoCl4* on the clean face didn't stay as they were. The lowest of those became MoCl2* + 2 Cl*, 0.98 eV below the given state, which may be short-lived.", "On PET-MAD 63 of 64 starts of MoCl4* on the clean face broke up, so it may split as it lands. Its state is only the lowest that stayed whole."]}, "run_times": ["a search for a fragment's layers with the learned potential PET-MAD (141 atoms): 2,968 s on 16 vCPUs (AMD EPYC).", "anneals by molecular dynamics, and relaxations with a learned potential, and not DFT (92 atoms): 131 s on one shared H100.", "relaxations with a learned potential, and not DFT, 2 runs (92 to 97 atoms): 2 s each on one shared H100.", "rev-vdW-DF2 relaxation of a slab in our DFT code, 9 runs (92 to 97 atoms): 65 to 281 s each on 16 vCPUs (AMD EPYC, Intel Xeon).", "rev-vdW-DF2 single point on a slab in our DFT code, with a search for lower electronic states, 7 runs (92 to 97 atoms): 41 to 708 s each on 16 vCPUs (AMD EPYC, Intel Xeon).", "a search for a fragment's poses with the learned potential PET-MAD (69 atoms): 373 s on 16 vCPUs (AMD EPYC).", "a search for a fragment's poses among spectators with the learned potential PET-MAD (97 atoms): 747 s on 16 vCPUs (Intel Xeon).", "r²SCAN+rVV10 single point on a slab in our DFT code, with a search for lower electronic states, 4 runs (92 to 97 atoms): 171 to 746 s each on 16 vCPUs (AMD EPYC, Intel Xeon).", "optB88-vdW single point on a slab in our DFT code, with a search for lower electronic states, 4 runs (92 to 97 atoms): 62 to 452 s each on 16 vCPUs (AMD EPYC, Intel Xeon).", "RPBE single point on a slab in our DFT code, with a search for lower electronic states, 4 runs (92 to 97 atoms): 38 to 699 s each on 16 vCPUs (AMD EPYC, Intel Xeon).", "rev-vdW-DF2 force constants of an adsorbate by finite differences in our DFT code (97 atoms): 676 s on 16 vCPUs (AMD EPYC).", "rev-vdW-DF2 relaxation with a molecule's height held in our DFT code, with the learned potential PET-MAD choosing the steps, 2 runs (97 atoms): 276 to 365 s each on 16 vCPUs (AMD EPYC, Intel Xeon)."]}